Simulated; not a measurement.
{"formula": "SbSeCl9", "space_group": "P2_1/m", "property": "electric field gradients and quadrupole couplings", "method": {"name": "r²SCAN+rVV10", "program": "dft", "known_error": "In our tests on 74 crystals, 83 quadrupole couplings of various elements lay typically 10% from the measured ones, and within 25% four times in five, though small ones can be far off."}, "notes": ["The gradients are for atoms at rest. Vzz is the tensor's principal value of largest size. A coupling is the size of eQVzz/h, for the isotope's tabulated quadrupole moment Q (Stone, IAEA, INDC(NDS)-0833, 2021). A site's number counts its element's sites in the structure's order.", "Spin–orbit coupling is left out, which can move the gradients at and beside Sb. In our tests it moved some heavy elements' by next to nothing, and Bi's in Bi₂Se₃ by over half.", "The remaining notes are on the crystal's structure and ground state.", "Only estimates put some other structures of this formula higher, so one may still be lower. They rest on stored DFT results in the DFT code's r²SCAN+D4, shifted by a fit to the scale of the DFT code's r²SCAN+rVV10. Only the shift depends on structures that a learned potential relaxed.", "In a crystal of molecules, the gap in r²SCAN+rVV10 was typically 35 to 45% narrower than by G₀W₀ in our tests."], "caution": "Some of these results are doubtful; see the notes after them.", "values": {"sites": {"Sb1": {"Vzz_1e21_V_per_m2": 0.79, "asymmetry": 0.3, "isotope": "121Sb", "quadrupole_coupling_size_MHz": 10.3, "highest_NQR_line_MHz": 3.05}, "Sb2": {"Vzz_1e21_V_per_m2": -0.21, "asymmetry": 0.9, "isotope": "121Sb", "quadrupole_coupling_size_MHz": 2.72, "highest_NQR_line_MHz": 0.732}, "Se1": {"Vzz_1e21_V_per_m2": -18.1, "asymmetry": 0.02}, "Se2": {"Vzz_1e21_V_per_m2": -16.8, "asymmetry": 0.0}, "Cl1": {"Vzz_1e21_V_per_m2": 26.5, "asymmetry": 0.02, "Vzz_axis": "towards a neighbouring Sb", "isotope": "35Cl", "quadrupole_coupling_size_MHz": 52.4, "highest_NQR_line_MHz": 26.2}, "Cl2": {"Vzz_1e21_V_per_m2": 35.3, "asymmetry": 0.03, "Vzz_axis": "towards a neighbouring Se", "isotope": "35Cl", "quadrupole_coupling_size_MHz": 69.7, "highest_NQR_line_MHz": 34.9}, "Cl3": {"Vzz_1e21_V_per_m2": 26.4, "asymmetry": 0.0, "Vzz_axis": "towards a neighbouring Sb", "isotope": "35Cl", "quadrupole_coupling_size_MHz": 52.1, "highest_NQR_line_MHz": 26.0}, "Cl4": {"Vzz_1e21_V_per_m2": 34.6, "asymmetry": 0.01, "Vzz_axis": "towards a neighbouring Se", "isotope": "35Cl", "quadrupole_coupling_size_MHz": 68.3, "highest_NQR_line_MHz": 34.1}, "Cl5": {"Vzz_1e21_V_per_m2": 20.3, "asymmetry": 0.46, "Vzz_axis": "towards a neighbouring Sb", "isotope": "35Cl", "quadrupole_coupling_size_MHz": 40.1, "highest_NQR_line_MHz": 20.8}, "Cl6": {"Vzz_1e21_V_per_m2": 20.4, "asymmetry": 0.58, "Vzz_axis": "towards a neighbouring Sb", "isotope": "35Cl", "quadrupole_coupling_size_MHz": 40.2, "highest_NQR_line_MHz": 21.2}, "Cl7": {"Vzz_1e21_V_per_m2": 20.0, "asymmetry": 0.57, "Vzz_axis": "towards a neighbouring Sb", "isotope": "35Cl", "quadrupole_coupling_size_MHz": 39.6, "highest_NQR_line_MHz": 20.9}, "Cl8": {"Vzz_1e21_V_per_m2": 27.1, "asymmetry": 0.03, "Vzz_axis": "towards a neighbouring Sb", "isotope": "35Cl", "quadrupole_coupling_size_MHz": 53.6, "highest_NQR_line_MHz": 26.8}, "Cl9": {"Vzz_1e21_V_per_m2": 35.3, "asymmetry": 0.02, "Vzz_axis": "towards a neighbouring Se", "isotope": "35Cl", "quadrupole_coupling_size_MHz": 69.8, "highest_NQR_line_MHz": 34.9}, "Cl10": {"Vzz_1e21_V_per_m2": 20.8, "asymmetry": 0.46, "Vzz_axis": "towards a neighbouring Sb", "isotope": "35Cl", "quadrupole_coupling_size_MHz": 41.2, "highest_NQR_line_MHz": 21.3}, "Cl11": {"Vzz_1e21_V_per_m2": 26.0, "asymmetry": 0.01, "Vzz_axis": "towards a neighbouring Sb", "isotope": "35Cl", "quadrupole_coupling_size_MHz": 51.3, "highest_NQR_line_MHz": 25.6}, "Cl12": {"Vzz_1e21_V_per_m2": 34.9, "asymmetry": 0.02, "Vzz_axis": "towards a neighbouring Se", "isotope": "35Cl", "quadrupole_coupling_size_MHz": 69.0, "highest_NQR_line_MHz": 34.5}}}, "structure": {"cell": {"a": 9.247, "b": 10.643, "c": 12.333, "beta": 102.84}, "sites": [["Sb", "2e", 0.0226, 0.25, 0.3793], ["Sb", "2e", 0.6601, 0.25, 0.825], ["Se", "2e", 0.0637, 0.25, 0.8823], ["Se", "2e", 0.6205, 0.25, 0.3187], ["Cl", "2e", 0.1562, 0.25, 0.2376], ["Cl", "2e", 0.1756, 0.25, 0.7465], ["Cl", "2e", 0.5061, 0.25, 0.6452], ["Cl", "2e", 0.503, 0.25, 0.1457], ["Cl", "2e", 0.832, 0.25, 0.0066], ["Cl", "2e", 0.8601, 0.25, 0.5109], ["Cl", "4f", 0.1455, 0.5922, 0.7252], ["Cl", "4f", 0.1674, 0.0906, 0.4809], ["Cl", "4f", 0.1777, 0.0949, 0.9785], ["Cl", "4f", 0.1816, 0.5916, 0.2314], ["Cl", "4f", 0.4775, 0.5896, 0.1121], ["Cl", "4f", 0.4923, 0.5946, 0.6224]], "relaxed_in": "r²SCAN+rVV10", "starting_structure": "a calculated one from the Materials Project"}, "ground_state": {"method": "r²SCAN+rVV10", "program": "dft", "energy_above_hull_meV_per_atom": 0, "magnetic_order": "none"}, "notes_on_the_results": {"notes": ["By Löwdin's projections, Cl12's p orbital along the axis of Vzz holds 1.31 electrons, and the two across it 1.92 each on average; Cl2's p orbital along the axis of Vzz holds 1.30 electrons, and the two across it 1.91 each on average; Cl9's p orbital along the axis of Vzz holds 1.30 electrons, and the two across it 1.92 each on average. These counts move charge from anions to cations, so they compare only between sites with like neighbours, and to about 0.03 electron. In our tests such counts followed large changes of a gradient, but not always those of about 10%.", "Where the asymmetry is near 1, Vzz's sign and axis say little."]}, "run_times": {"this_property": ["r²SCAN+rVV10 single point with electric field gradients (44 atoms, 36 k-points): 62 s on 16 vCPUs (Intel Xeon).", "r²SCAN+rVV10 single point (44 atoms, 36 k-points): 94 s on 16 vCPUs (Intel Xeon).", "Together these used 42 vCPU-minutes."]}}